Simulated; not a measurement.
{"formula": "MnF2", "space_group": "Pbcn", "property": "lattice thermal conductivity", "of": {"temperature_K": 600}, "method": {"name": "the phonons' Boltzmann equation with three-phonon, four-phonon and isotope scattering but none by spins, and wave-like tunnelling between branches, on forces from r²SCAN+U", "program": "The DFT code, phono3py 4.13 and FourPhonon 1.3, with our own scripts for the force constants", "known_error": "In our tests near 300 K, some in PBEsol, crystals that were too anharmonic for this method or had imaginary modes came out at 0.3 to 4 times the measured value."}, "notes": ["The forces are those of the antiferromagnetic state that was calculated, at 0 K. Heat that the spins carry is left out, and so is their scattering of phonons. That scattering would lower the lattice's part, above all where the spins are disordered. In our test at 300 K, MnF₂, MnO and MnTe, and NiO and Fe₂O₃ with a U, came out at 0.7 to 1.4 times their measured conductivities, but Cr₂O₃ at 3.4 times.", "Wavevectors q are in the reciprocal axes of the conventional cell.", "The remaining notes are on the crystal's structure and ground state.", "In our tests on five chlorides and bromides, the gap in r²SCAN with a U was up to 1.5 eV too narrow. We have tested no fluoride, whose gap may be several eV too narrow.", "r²SCAN+U can choose the wrong magnetic order, or give one to a crystal that really has none."], "caution": "Some of these results are doubtful; see the notes after them.", "values": {"conductivity_W_per_m_K": null}, "structure": {"cell": {"a": 4.956, "b": 5.817, "c": 5.364}, "sites": [["Mn", "4c", 0, 0.1708, 0.25], ["F", "8d", 0.2285, 0.1059, 0.5789]], "relaxed_in": "r²SCAN+U (U = 1.7 eV on Mn)", "starting_structure": "a calculated one from the Materials Project"}, "ground_state": {"method": "r²SCAN+U", "program": "dft", "energy_above_hull_meV_per_atom": 0, "magnetic_order": "antiferromagnetic"}, "notes_on_the_results": {"notes": ["The conductivity isn't settled, since in displacements as large as thermal motion's at 600 K the cubic forces are 32.7% of the harmonic ones, and we trust force constants of the lattice at rest only up to 30%. The fitted force constants give no imaginary phonon.", "Its phonons' widths are on average 8.3% of their frequencies, where we trust this perturbation theory only up to 8%. The solution itself came to 2.25 W/(m K), as a mean over directions. That and the figures below may be far off, and count as no values. In our tests, crystals that were too anharmonic mostly came out at 0.4 to 0.9 times their measured conductivities, but CuI at 4 times. The force constants were fitted to the forces in 118 randomly displaced supercells, with Born charges found by perturbation theory with PBEsol+U, on the crystal as relaxed in that, with a U of 3.9 eV on Mn.", "By direction, the solution came to 2.16 W/(m K) along a, 2.12 along b and 2.46 along c.", "The heat capacity is 3.11 MJ/(m³ K). In displacements as large as classical thermal motion's, the cubic forces are 33% of the harmonic ones. The strongest bonds set that figure, which says little of a loosely held atom. Over all the modes, most of which carry little heat, the phonons' widths are on average 8.3% of their frequencies. Four-phonon collisions make 20% of the scattering of those that carry the heat.", "Half of the heat is carried by phonons below 65 cm⁻¹, and nine tenths below 229, in a spectrum that reaches 498. Half is carried by free paths of over 4.6 nm, in modes that hold 2.0% of the heat capacity. Half is carried by phonons that are faster than 2.3 km/s, and half by those that live longer than 1.9 ps. These medians follow whichever modes still carry the heat, so more scattering can raise them.", "By frequency, in steps of 50 cm⁻¹ from zero, the shares of the heat are 35, 33, 12, 7, 6 and 3%, with 4% above 300. By branch, counted from the lowest at each wavevector, the first 6 carry 27, 22, 16, 2, 2 and 2%, and the other 30 together 29%.", "These are the 8 modes with the largest shares of the heat on this mesh of 729 wavevectors, each with its number of equivalent wavevectors, its frequency, speed and lifetime, and their joint share: branch 3 at q = (1/9, 0, 0), ×2, 38 cm⁻¹, 5.0 km/s, 7.5 ps, 1.8%; branch 3 at q = (0, 0, 1/9), ×2, 37 cm⁻¹, 5.1 km/s, 7.8 ps, 1.7%; branch 2 at q = (1/9, 1/9, 1/9), ×8, 34 cm⁻¹, 2.8 km/s, 7.6 ps, 1.6%; branch 1 at q = (0, 1/9, 1/9), ×4, 25 cm⁻¹, 2.7 km/s, 15 ps, 1.5%; branch 3 at q = (0, 1/9, 0), ×2, 32 cm⁻¹, 4.9 km/s, 8.3 ps, 1.5%; branch 2 at q = (0, 0, 1/9), ×2, 20 cm⁻¹, 2.9 km/s, 19 ps, 1.4%; branch 1 at q = (1/9, 1/9, 1/9), ×8, 24 cm⁻¹, 2.3 km/s, 9.7 ps, 1.3%; branch 3 at q = (0, 1/9, 1/9), ×4, 46 cm⁻¹, 4.6 km/s, 4.3 ps, 1.3%. The modes nearest Γ also stand for the longer waves that the mesh misses, so their shares, and those of the lowest frequencies, depend on the mesh. The four-phonon rates are sampled at random, so the lifetime and share of a mode that is scattered mostly that way can be far off.", "It would be 18% higher without four-phonon scattering, the same with one isotope of each element, and the same by relaxation times, which treat every collision as resisting the flow. Tunnelling between modes gives 30% of it, or 0.67 W/(m K), which is left out of the shares of the heat above. Our own correction for the longest sound waves, which phono3py's mesh samples poorly, gives 7% of the conductivity. In grains of 100 nm, whose walls scatter every phonon, it is 2.08 W/(m K), or 92% as much. That includes 0.67 W/(m K) of tunnelling, which was calculated again with the walls' scattering added to the modes' widths. Of the heat in those grains, tunnelling aside, half is carried below 72 cm⁻¹ and nine tenths below 237, and the lowest three branches carry 61%. With tunnelling, the conductivity within such a grain is 1.99 W/(m K) along a, 1.97 along b and 2.28 along c. Tunnelling isn't calculated again for the mean values without four-phonon scattering and with one isotope of each element, but is held at 0.67 W/(m K).", "By the fitted force constants, the lowest optical mode at Γ is 88 cm⁻¹, with 88% of its kinetic energy on F and 12% on Mn; and the lowest mode of the waves that double the cell, at q = (1/2, 1/2, 0), is 61 cm⁻¹, with 76% of its kinetic energy on Mn and 24% on F. A mode can be low because its atoms are heavy, so these shares needn't show which atom is held most loosely.", "At 600 K its phonons are strongly damped. Heat then also shifts their frequencies, which is left out, and can change the value by a third or more.", "A separate calculation of its harmonic spectrum, by frozen waves, found no imaginary mode at its own wavevectors."]}, "run_times": {"this_property": ["Drawing of randomly displaced supercells: 2 s on 4 vCPUs (Intel Xeon).", "r²SCAN+U single point, 104 runs (spin-polarised): from 9 s (48 atoms, 6 k-points) to 25 s (60 atoms, 12 k-points) on 16 vCPUs (AMD EPYC), summing to 25 min.", "r²SCAN+U single point, 18 runs (spin-polarised): from 23 s to 28 s (both of those: 48 atoms, 4 k-points) on 4 vCPUs (AMD EPYC), summing to 7.4 min.", "PBEsol+U single point, 2 runs (12 atoms, spin-polarised): 8 s (72 k-points) and 29 s (240 k-points) on 4 vCPUs (AMD EPYC).", "PBEsol+U relaxation (12 atoms, 72 k-points, spin-polarised, 6 steps): 10 s on 16 vCPUs (AMD EPYC).", "PBEsol+U single point with band energies, 3 runs (12 atoms, 240 k-points, spin-polarised): from 9 s (bands at 27 k-points) to 17 s (bands at 128 k-points) on 16 vCPUs (AMD EPYC), summing to 38 s.", "PBEsol+U DFPT permittivity and Born charges with their ground state (12 atoms, 72 k-points, further k-points of its own for the field's response, spin-polarised): 22 s on 16 vCPUs (AMD EPYC).", "phono3py and FourPhonon, phonon Boltzmann transport with three-phonon scattering and randomly sampled four-phonon processes, after a fit of force constants to given forces (12 atoms, 729 three-phonon q-points): 4.2 min on 16 vCPUs (AMD EPYC).", "Together these used 8.5 vCPU-hours."]}}